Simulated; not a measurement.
{"formula": "SrIn2As2", "space_group": "P6_3/mmc", "property": "relaxed structure and ground state", "method": {"name": "MS2", "program": "VASP 6.6.1", "in_general": "The crystal is relaxed with density functional theory in VASP, a plane-wave PAW code, using MS2, a meta-GGA functional, with spin. DFT starts from a learned potential's guess (PET-MAD or PET-OMat) where that lies near the starting structure, and from the starting structure too where the guess goes far. A few collinear magnetic orders are tried wherever a moment survives, and the relaxation keeps the starting symmetry unless such an order lowers it. All this is at 0 K, for perfectly ordered crystals, without zero-point energy, spin–orbit coupling, a Hubbard U or long-range dispersion forces. VASP gives the energies, forces and stresses, and our own optimiser moves the atoms and the cell, with the stress corrected for the finite cutoff. In our tests, runs on one structure settled in states up to 0.17 eV per atom apart, and volumes were up to 8% too small."}, "values": {"volume_Å3_per_atom": 28.23, "density_g_per_cm3": 5.49, "formation_energy_eV_per_atom": -0.611, "band_gap_eV": 0.0, "magnetic_order": "none"}, "structure": {"cell": {"a": 4.242, "c": 18.117}, "sites": [["Sr", "2a", 0, 0, 0], ["In", "4f", "1/3", "2/3", 0.1733], ["As", "4f", "1/3", "2/3", 0.6093]], "relaxed_in": "MS2", "starting_structure": "a calculated one from the Materials Project", "before_relaxation": {"space_group": "P6_3/mmc", "cell": {"a": 4.259, "c": 18.205}, "sites": [["Sr", "2a", 0, 0, 0], ["In", "4f", "1/3", "2/3", 0.1731], ["As", "4f", "1/3", "2/3", 0.6088]]}}, "notes_on_the_results": {"notes": ["Relaxed SrIn₂As₂: space group P6_3/mmc, 10 atoms in the primitive cell, 28.23 Å³ per atom, 5.49 g/cm³", "Neighbours: Sr has 6 As at 3.15 Å [SrAs₆ octahedron, angles 85 to 95°]. In has 3 As at 2.71 Å and 1 In at 2.78 Å [InAs₃, with angles of 103°]. As has 3 In at 2.71 Å and 3 Sr at 3.15 Å. The shortest Sr–In distance is 3.98 Å.", "Formation energy: −0.611 eV per atom, from fcc Sr (space group Fm-3m), tetragonal In (space group I4/mmm) and grey As (space group R-3m).", "Magnetism: no moments survive from a start with parallel spins.", "Band gap (MS2): none, or under 0.05 eV, as the valence and conduction bands touch or nearly do. They are at most 0.01 eV apart, and the search goes no further. The density of states at the Fermi level, averaged over about 0.1 eV, is under 0.02 per eV per atom."]}, "run_times": {"this_calculation": ["VASP, MS2 single point, 2 runs (10 atoms): 5.1 min (25 k-points, spin-polarised, light settings) and 7.3 min (98 k-points) on 4 vCPUs (AMD EPYC).", "The learned potential PET-OMat, finite-difference Hessian to precondition DFT's relaxation (10 atoms): 10 s on 4 vCPUs (Intel Xeon).", "VASP, MS2 relaxation (10 atoms, 72 k-points, 4 steps): 5.1 min on 16 vCPUs (Intel Xeon).", "VASP, MS2 single point with band energies (10 atoms, 98 k-points, bands at 265 k-points): 17 min on 16 vCPUs (AMD EPYC).", "Together these used 6.6 vCPU-hours."]}}